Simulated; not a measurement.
{"formula": "KInSiF6", "space_group": "P312", "property": "band gap", "method": {"name": "HSE06, without phonons or spin–orbit coupling, but for the values that name the coupling", "program": "dft"}, "notes": ["HSE06's band edges were sought on its k-mesh, at points where the ground state's bands lie at or near their edges, and where its own levels pointed to a narrower gap. So a place that symmetry doesn't fix is usually taken from those bands, and is only rough.", "Coordinates of k are in the reciprocal axes of the conventional cell."], "structure": {"cell": {"a": 6.036, "c": 4.988}, "sites": [["K", "1a", 0, 0, 0], ["In", "1d", "1/3", "2/3", 0.5], ["Si", "1e", "2/3", "1/3", 0], ["F", "6l", 0.4367, 0.1017, 0.8042]], "relaxed_in": "r²SCAN", "starting_structure": "a calculated one from the Alexandria database"}, "values": {"band_gap_eV": 5.3, "gap_type": "indirect", "valence_top_at": "near k = (0.33, 0.33, 0.25)", "conduction_bottom_at": "A", "least_direct_gap_eV": 5.34, "least_direct_gap_at": "A", "band_gap_with_spin_orbit_eV": 5.27}, "ground_state": {"method": "r²SCAN", "program": "dft", "energy_above_hull_meV_per_atom": 72, "band_gap_eV": 4.57, "magnetic_order": "none"}, "notes_on_the_results": {"notes": ["The gap with spin–orbit coupling is HSE06's, less the 0.03 eV that the coupling takes from the gap in r²SCAN on this structure."], "on_the_method": {"known_error": "In our tests on ten ionic halides to which it gave 4 to 6 eV, HSE06 was 1.1 to 2.6 eV narrower than the measured band gap."}}, "run_times": {"this_property": ["HSE06 single point with band energies (9 atoms, 36 k-points, bands at 3 k-points): 19 s on 16 vCPUs (Intel Xeon).", "r²SCAN+SOC single point with band energies (9 atoms, 80 k-points, with a search for the band edges over many further k-points): 25 s on 16 vCPUs (Intel Xeon).", "Together these used 12 vCPU-minutes.", "Of these, the runs added for a study of the band edges with spin–orbit coupling (methods run: r²SCAN+SOC) used 6.7 vCPU-minutes.", "A calculation may also rest on runs that weren't added for it."]}}